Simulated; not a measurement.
{"formula": "TlYbInTe3", "space_group": "Cmcm", "property": "magnetic ground state among collinear orders", "method": {"name": "r²SCAN+rVV10", "program": "dft", "known_error": "On compounds of Ce, Yb and the actinides in our tests, it told rightly whether a magnet has a net moment or is an antiferromagnet in 29 of 41, and gave moments to 30 of 43 that have no magnetic order. Its competing phases and elements may have used any of our builds. Put on one zero, their energies agreed within 0.13 meV per atom in nine of ten, but about one magnetic run in fifty ended in another state."}, "notes": ["The moments are spins alone, and a site's is that within a sphere whose radius is about 0.4 of its atom's shortest bond.", "The values with spin–orbit coupling rest on a further run, with no atom moved and the spins started along c. All the others leave it out.", "r²SCAN binds trivalent Yb too weakly, by about 0.6 eV for each Yb atom beyond its usual error, and divalent YbCl₂ by 0.4, in our tests against measurement."], "caution": "Some of these results are doubtful; see the notes after them.", "structure": {"cell": {"a": 4.506, "b": 15.149, "c": 11.757}, "sites": [["Tl", "4c", 0, 0.24, 0.25], ["Yb", "4a", 0, 0, 0], ["In", "4c", 0, 0.5352, 0.25], ["Te", "4c", 0, 0.918, 0.25], ["Te", "8f", 0, 0.3604, 0.5566]], "relaxed_in": "r²SCAN+rVV10", "starting_structure": "a calculated one from the Open Quantum Materials Database"}, "values": {"magnetic_order": "ferromagnetic", "kind_of_order_is_decided_in_this_method": false, "net_moment_μB_per_formula_unit": 0.07, "magnetisation_T": 0.004, "site_moments_μB": {"Yb": 0.08}, "spin_polarisation_at_fermi_level_percent": -75, "with_spin_orbit": {"net_spin_moment_μB_per_formula_unit": 0.08}, "without_it_on_the_same_k_points": {"net_spin_moment_μB_per_formula_unit": 0.07}, "list_of_orders": [{"order": "parallel spins", "energy_meV_per_magnetic_atom": 0}, {"order": "no moments", "energy_meV_per_magnetic_atom": 1.4}]}, "ground_state": {"method": "r²SCAN+rVV10", "program": "dft", "energy_above_hull_meV_per_atom": 54}, "notes_on_the_results": {"notes": ["By their coarse meshes of k-points, the list's energies can be several meV off.", "The polarisation is averaged over about 0.1 eV, and is negative since it favours the minority spin.", "The magnetic order is undecided, since no order with opposed spins was tried. The values are for parallel spins. DFT often gives a metal weak moments that the real one lacks, so this one's may not be real.", "This is the lowest state found from two collinear starts. The list's distances and energies, per Yb, are from rougher runs with fewer k-points, on the structure relaxed from parallel spins. With the two compared states relaxed and with the full k-points, the best other state lies 1.9 meV per Yb higher.", "r²SCAN puts ytterbium's filled 4f states too high, which often closes a gap, and then makes its magnetic order and spin polarisation unreliable. In that functional the crystal's electrons nearly fill whole bands, so the real one may well be a semiconductor.", "Spin–orbit coupling takes the ground state's density of states at the Fermi level from 0.47 to 2.07 per eV per atom. So large a change may come from a sharp peak, and is then unreliable.", "Its moment on Yb probably comes from its 4f states lying too high, since divalent Yb has none."]}}